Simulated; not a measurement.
{"formula": "AgBiF4", "space_group": "P4/mmm", "property": "point defect", "of": {"defect": "interstitial Ag"}, "method": {"name": "r²SCAN supercell at one k-point, searched from several starting structures in PBEsol, relaxed in VASP, given its energies by single points in our DFT code, corrected for its size, and set against HSE06's band edges", "program": "VASP 6.6.1 for the supercells' structures, with our DFT code for their energies, our DFT code for the band edges and the permittivity, and pydefect 0.10.1 for the correction", "known_error": "This sort of defect wasn't checked systematically, but donors' levels deeper than 0.1 eV were 0.4 eV from measured ones on average, and anion vacancies' 0.6 eV; formation energies were 0.5 eV off for Schottky and Frenkel pairs, nearly all in halides, and a like calculation of neutral oxygen vacancies was 0.8 eV off. All those tests but the oxygen vacancies' had VASP's energies for the supercells, and not our DFT code's. The cells weren't relaxed again in our DFT code, which would usually change the energies only slightly."}, "notes": ["Charges from +3 to −1 were calculated, in a supercell of 48 atoms whose images lie 9.8 Å apart. There, at one mean-value k-point, away from Γ, VASP relaxed nine defect structures with PBEsol, and then, with r²SCAN, the best at each charge that the defect held. A relaxation stops, often at its first step in the second functional, once it is predicted to gain under 4 meV more in the first or 8 meV in the second, and that gain is counted. One that runs out of steps may have up to 50 meV left. The size correction (after Kumagai and Oba) uses a static permittivity of 9 to 75 by axis.", "Where Ag has a partly filled d or f shell, its levels are less sure, since r²SCAN misplaces such a shell.", "The remaining notes are on the crystal's structure and ground state.", "r²SCAN puts Cu's and Ag's filled d levels too high, so such a compound's gap is typically 1 to 2 eV too narrow, and can close.", "With spin–orbit coupling a gap in r²SCAN is usually too narrow, so it needn't be nearer the real one than the gap without."], "caution": "Some of these results are doubtful; see the notes after them.", "values": {"host_band_gap_eV": 3.81, "stable_charges": [1, 0], "further_charges_may_be_stable": true, "transition_levels": [{"charges": "+1/0", "above_valence_band_eV": 3.56, "below_conduction_band_eV": 0.24, "kind": "probably a shallow donor"}], "formation_energy_with_fermi_level_at_valence_band_top_eV": {"+1": -0.87, "0": 2.69}, "formation_energy_with_fermi_level_in_mid_gap_eV": 1.03, "growth_for_these_energies": {"favours_the_defect": "most", "chemical_potentials_from_elements_at_0_K_eV": {"Ag": -0.31}, "in_equilibrium_with": ["the phases into which the crystal would decompose, in its place", "solid AgF from our own calculations", "solid Ag₅F₄ from our own calculations"]}, "opposite_growth": {"chemical_potentials_from_elements_at_0_K_eV": {"Ag": -0.59}, "in_equilibrium_with": ["the phases into which the crystal would decompose, in its place", "solid AgF from our own calculations", "solid Ag₃F₄ (structure by analogy)"], "adds_to_formation_energy_eV": 0.28}, "unpaired_electrons": {"+1": 0, "0": 1}}, "structure": {"cell": {"a": 3.957, "c": 5.816}, "sites": [["Ag", "1a", 0, 0, 0], ["Bi", "1d", 0.5, 0.5, 0.5], ["F", "4i", 0, 0.5, 0.2734]], "relaxed_in": "r²SCAN", "starting_structure": "a calculated one, made by putting other elements into a structure from the Materials Project or the Crystallography Open Database and relaxing it with the learned potential PET-OMat"}, "ground_state": {"method": "r²SCAN", "program": "our DFT code", "energy_above_hull_meV_per_atom": 19, "magnetic_order": "none"}, "notes_on_the_results": {"notes": ["Aligned by the mean electrostatic potential, HSE06's valence-band top lies 1.08 eV below r²SCAN's, and its conduction-band bottom 0.45 eV above r²SCAN's, whose gap is 2.28 eV with the supercell's settings. These values leave out spin–orbit coupling, which narrows the ground state's gap by 0.49 eV. Unless it is said below, a deep level stays put while those edges move, so its depth changes by that edge's shift.", "The formation energies and levels are from single points in our DFT code with r²SCAN, at the same k-point, on the structures that VASP relaxed: the perfect cell's and the defect's at charges of +1, 0 and −1. The elements' energies are our DFT code's too, as the chemical potentials are. The structures, the spins, the orbitals that decide which states count and the relaxation that follows a capture are VASP's. So are r²SCAN's own gap and band edges above.", "At a charge of 0 the electron has a wide orbital made of the band's own states, so that electron's energy is counted from the conduction-band bottom, and moves with it from r²SCAN to HSE06.", "At a charge of +1, it has 8 F at 2.53 to 2.56 Å and 4 Ag at 2.90 Å. At a charge of 0, with one unpaired electron and 61% of the atoms' spin on one Ag and six Bi, it has 8 F at 2.58 Å, 4 Ag at 2.86 Å and 2 Bi at 3.11 Å.", "These energies put the crystal 19 meV per atom above its competing phases of other formulas, which is within the functional's error, so it is taken as level with them, which narrows the chemical potentials' range or fixes them. From its element at 0 K, whatever else that would form, it costs 0.31 eV less.", "The following capture's numbers are only for information, and aren't settled, since a carrier has a wide orbital, which so small a cell confines. At a charge of 0 the defect can capture a hole from the valence-band top, which frees 3.57 eV. The atoms then move, by 1.1 amu^½ Å in mass-weighted distance, and give 0.56 eV to phonons, so the emission peaks at 3.00 eV. Of that relaxation, 0.50 eV is the correction for the cell's size, mostly for the ions' polarisation beyond it. The motion and its forces are only those within the cell. They relax too little within the cell for the phonons' energy to be told from noise, but by a classical estimate the band is 0.40 eV wide at half its height at 300 K. As it came, that energy is 44 meV, for a Huang–Rhys factor of 12.9, which is only for information. The two states' parabolas cross 4.0 eV up, which is the classical barrier to capture without light. Any error in HSE06's gap passes into these energies.", "These further numbers aren't settled. A state at a charge of −1 isn't counted, since a carrier is too loosely held for this method to be trusted on its energy. If it is counted, then by r²SCAN's own states, at +1, 0 and −1, (0/−1) lies 0.11 eV below the conduction-band bottom. A carrier in a wide orbital is counted from its band edge there, and moves with it from r²SCAN to HSE06. The energy of so spread an electron depends on the cell. At its one k-point, the perfect crystal's lowest empty level lies 0.30 eV above the conduction-band bottom.", "F₂ is taken as no richer than at 1000 K and 1 bar, and all else is at 0 K. With the Fermi level less than 0.87 eV above the valence-band top its energy is below zero, so it would form until it had pushed the Fermi level back.", "The level (+1/0) is probably shallow, since nearly all of its depth is the correction for the cell's size. Each charge's spin was chosen at a k-point that splits degenerate levels, and in PBEsol unless another came close there, so a higher one may be the true one. Only its likeliest places were calculated, so a lower one may have been missed. Only the nearest neighbours are listed, so longer bonds may be left out. In such a compound of Bi, HSE06's gap may be too wide as well as too narrow, and the levels' depths err with it. The edges' error also passes into the formation energies of charged states, and of those with a shallow or localised carrier."]}, "run_times": {"this_property": ["Our DFT code, r²SCAN single point, 6 runs: from 4 s (6 atoms, 96 k-points) to 38 s (48 atoms, 1 k-point) on 4 vCPUs, summing to 1.8 min.", "Our DFT code, HSE06 single point with band energies (6 atoms, 108 k-points, bands at 2 k-points): 16 s on 16 vCPUs (Intel Xeon).", "Our DFT code, r²SCAN single point with band energies (6 atoms, 216 k-points, bands at 4 k-points): 4 s on 4 vCPUs (AMD EPYC).", "Our DFT code, r²SCAN DFPT Γ-point phonons, permittivity and Born charges with their ground state (6 atoms, 150 k-points, further k-points of its own for the field's response): 51 s on 4 vCPUs (Intel Xeon).", "pydefect, finite-size charge corrections, 13 runs: 2 to 4 s each on 4 vCPUs (Intel Xeon), summing to 35 s.", "Its runs, timed or not, include those on the perfect crystal, and any on an element, but not those behind its hull of competing phases."]}}